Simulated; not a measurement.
{"formula": "Mg2Al2Se5", "space_group": "P-3m1", "property": "point defect", "of": {"defect": "Li on Mg's site"}, "method": {"name": "DD-RSH-CAM supercell at one k-point, with the atoms held where r²SCAN+rVV10 left them after a search in PBEsol, and corrected for its size", "program": "VASP 6.6.1, with our DFT code for the band gap and the permittivities, and pydefect 0.10.1 for the correction", "known_error": "Four deep acceptors' levels were 0.4 to 1.2 eV deeper than measured."}, "notes": ["Charges from +1 to −1 were calculated, in a supercell of 63 atoms whose images lie 10.2 Å apart. There, at one mean-value k-point, away from Γ, VASP relaxed nine defect structures with PBEsol, and then, with r²SCAN+rVV10, the best at each charge that the defect held. A relaxation stops, often at its first step in the second functional, once it is predicted to gain under 4 meV more in the first or 8 meV in the second, and that gain is counted. One that runs out of steps may have up to 50 meV left. The size correction (after Kumagai and Oba) uses a static permittivity of 7.3 to 10.5 by axis.", "VASP then ran DD-RSH-CAM on four of the defect's structures and on the perfect cell, with the atoms held. Those are the states that were stable in r²SCAN or might become so, and the hybrid hasn't tested any other charge. The valence-band top is the perfect cell's highest level, moved by r²SCAN's step from its k-point to the true top, and the gap of 2.7 eV is DD-RSH-CAM's by our DFT code. DD-RSH-CAM's share of exact exchange falls from 100% at short range to 19% at long range, which is the inverse of the crystal's electronic permittivity, and is half way between at 0.4 Å.", "Only the nearest neighbours are listed, so longer bonds may be left out.", "The remaining notes are on the crystal's structure and ground state.", "The gap in r²SCAN+rVV10 is typically 20 to 30% too narrow, by our tests."], "caution": "Some of these results are doubtful; see the notes after them.", "values": {"host_band_gap_eV": 2.7, "stable_charges": [0, -1], "further_charges_may_be_stable": true, "transition_levels": [{"charges": "0/-1", "above_valence_band_eV": 0.6, "below_conduction_band_eV": 2.11}]}, "structure": {"cell": {"a": 3.873, "c": 16.034}, "sites": [["Mg", "2d", "1/3", "2/3", 0.099], ["Al", "2d", "1/3", "2/3", 0.67], ["Se", "1a", 0, 0, 0], ["Se", "2d", "1/3", "2/3", 0.3956], ["Se", "2d", "1/3", "2/3", 0.8126]], "relaxed_in": "r²SCAN+rVV10", "starting_structure": "a calculated one from the Materials Project"}, "ground_state": {"method": "r²SCAN+rVV10", "program": "our DFT code", "energy_above_hull_meV_per_atom": 17, "magnetic_order": "none"}, "notes_on_the_results": {"notes": ["As the Fermi level rises through the gap, the defect's charge goes from 0 to −1. (0/−1) lies 0.60 eV above the valence-band top and 2.11 eV below the conduction-band bottom. No positive state was found to be stable in the gap (but no starting structure put a second hole into the first one's distortion).", "Counting from the valence-band top, the study from r²SCAN+rVV10's energies, in HSE06's gap of 2.1 eV, has (0/−1) at 0.56 eV. That puts (0/−1) 1.57 eV below HSE06's conduction-band bottom. That study's energy at a charge of 0 isn't plain r²SCAN's, whose self-interaction tends to spread a carrier. The trapped hole's energy is taken from its orbital, as calculated in the same structure without that carrier.", "At a charge of −1, it has 6 Se at 2.60 to 2.77 Å, where Mg had 6 Se at 2.65 to 2.74 Å. At a charge of 0, with one unpaired electron, it has 6 Se at 2.59 to 2.78 Å, where Mg had 6 Se at 2.65 to 2.74 Å.", "In DD-RSH-CAM some of the charge is in a band at a charge of +1, so that state is left out.", "With self-interaction taken out, the study in r²SCAN traps a hole 0.56 eV from the valence-band top, at a charge of 0. Methods can differ by half an eV or more on such a carrier, even on one structure.", "These further numbers aren't settled. A state at a charge of +1 isn't counted, since some of the charge is in a band. If it is counted, then by DD-RSH-CAM's own states, at +1, 0 and −1, (+1/0) lies 0.27 eV above the valence-band top. The energy of so spread a hole depends on the cell. At its one k-point, the perfect crystal's highest filled level lies 0.04 eV below the valence-band top, and the hole gains up to 0.29 eV by exchange with itself."]}, "run_times": {"this_property": ["Our DFT code, r²SCAN DFPT permittivity and Born charges with their ground state (9 atoms, 98 k-points, 300-point k-mesh for the density and further k-points of its own for the field's response): 29 s on 16 vCPUs (AMD EPYC).", "Our DFT code, RPA@r²SCAN dielectric matrix at one q-point with its ground state (9 atoms, 4 k-points, 869 empty bands, 150 eV screening cutoff): 13 s on 16 vCPUs (AMD EPYC).", "Our DFT code, DD-RSH-CAM single point (9 atoms, 72 k-points): 36 s on 16 vCPUs (AMD EPYC).", "Our DFT code, DD-RSH-CAM's screened stand-in single point with band energies (9 atoms, 72 k-points, bands at 1 k-point): 44 s on 16 vCPUs (AMD EPYC).", "Our DFT code, r²SCAN single point, 2 runs (9 atoms): 9 s (72 k-points) and 9 s (225 k-points) on 4 vCPUs (AMD EPYC).", "Our DFT code, r²SCAN single point with band energies, 2 runs (9 atoms, 72 k-points): 9 s (bands at 3 k-points) and 12 s (bands at 55 k-points) on 4 vCPUs (AMD EPYC).", "Our DFT code, HSE06 single point with band energies (9 atoms, 72 k-points, bands at 1 k-point): 37 s on 16 vCPUs (AMD EPYC).", "Our DFT code, r²SCAN single point with band energies (9 atoms, 144 k-points, bands at 4 k-points): 7 s on 4 vCPUs (AMD EPYC).", "Our DFT code, r²SCAN DFPT Γ-point phonons, permittivity and Born charges with their ground state (9 atoms, 98 k-points, 300-point k-mesh for the density and further k-points of its own for the field's response): 44 s on 16 vCPUs (AMD EPYC).", "pydefect, finite-size charge corrections, 19 runs: 2 to 6 s each on 4 vCPUs (AMD EPYC), summing to 73 s.", "Its runs, timed or not, include those on the perfect crystal, and the semilocal search for the defect's structures."]}}